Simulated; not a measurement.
{"formula": "K2MoOCl5", "space_group": "Pnma", "property": "relaxed structure and formation energy", "method": {"name": "r²SCAN+U+rVV10 (U = 2.7 eV on Mo)", "program": "dft", "known_error": "On oxides and halides with a U in our tests, it missed measured formation enthalpies by 0.03 eV per atom and volumes by 2% on average."}, "notes": ["A learned potential took the relaxation's first steps, and DFT finished it. No distortion of lower symmetry was looked for, except any that an order of spins or orbitals brings, so the crystal may be unstable against one.", "The hull is built from a list of measured and predicted phases of these elements, in the same method. Most of those were relaxed by a learned potential and then loosely by DFT, which in a few left the potential's cell as it was.", "The energies of the metals with a U, and of O₂, F₂ and Cl₂, each have a shift that is fitted to measured formation enthalpies.", "A label such as Cl1 counts that element's sites, in the structure's order.", "The formation energy is relative to bcc K, Mo's fitted energy, O₂'s fitted energy and Cl₂'s fitted energy.", "Our list of phases has no other structure of this formula, so none was compared.", "r²SCAN+U+rVV10 can choose the wrong magnetic order, or give one to a crystal that really has none.", "A U can give moments to a compound with one d electron that really has none, as it does the metal SrVO₃, and VO₂, whose ions really pair."], "caution": "Some of these results are doubtful; see the notes after them.", "values": {"formation_energy_eV_per_atom": -1.762, "energy_above_hull_meV_per_atom": 0, "band_gap_eV": 2.89, "gap_is_direct": false, "least_direct_gap_eV": 2.9, "density_g_per_cm3": 2.79, "volume_Å3_per_atom": 24.31, "magnetic_order": "antiferromagnetic", "kind_of_order_is_decided_in_this_method": true, "net_moment_μB_per_formula_unit": 0.0, "dimensions_of_bonding": 3, "is_polar": false, "nearest_neighbours_Å": {"Mo–O": 1.66, "Mo–Cl": 2.41, "K–Cl": 3.18}, "neighbours": {"K": "10 Cl at 3.18 to 3.54 Å", "Mo": "1 O at 1.66 Å and 5 Cl (3 at 2.41, 1 at 2.42 and 1 at 2.60 Å) [MoOCl₅ octahedron, uneven bonds, angles 82 to 98°]", "O": "1 Mo at 1.66 Å", "Cl1, Cl2, Cl3 and Cl4": "1 Mo at 2.41 to 2.60 Å and 4 K at 3.18 to 3.54 Å"}, "shortest_distances_of_other_pairs_Å": {"K–O": 3.69}, "lowest_mixture_of_other_formulas": [{"formula": "KMoOCl4", "space_group": "P2_1/c", "share_of_atoms": 0.778, "formation_energy_eV_per_atom": -1.595, "structure_is_from": "the Materials Project"}, {"formula": "KCl", "space_group": "Fm-3m", "share_of_atoms": 0.222, "formation_energy_eV_per_atom": -2.232, "structure_is_from": "the Materials Project"}], "energy_above_that_mixture_meV_per_atom": -25}, "measured": ["Measured at an unlisted temperature: a = 13.430 Å, b = 9.802 Å and c = 6.895 Å (Zhurnal Strukturnoi Khimii 17, 940, 1976; COD 1542178). The relaxed volume is 3.6% smaller. In the measured cell, the relaxed fractional coordinates put every atom within 0.15 Å of its measured place.", "Measured: volume 25.21 Å³/atom (diffraction)."], "structure": {"cell": {"a": 13.173, "b": 9.821, "c": 6.765}, "sites": [["K", "8d", 0.1432, 0.0019, 0.1749], ["Mo", "4c", 0.4053, 0.25, 0.1733], ["O", "4c", 0.5034, 0.25, 0.0189], ["Cl", "4c", 0.2487, 0.25, 0.4078], ["Cl", "4c", 0.2753, 0.25, 0.923], ["Cl", "4c", 0.5003, 0.25, 0.4792], ["Cl", "8d", 0.1071, 0.5056, 0.6936]], "relaxed_in": "r²SCAN+U+rVV10 (U = 2.7 eV on Mo)", "before_relaxation": {"source": "a measured one from the Crystallography Open Database", "space_group": "Pnma", "cell": {"a": 13.43, "b": 9.802, "c": 6.895}, "sites": [["K", "8d", 0.1433, 0.0012, 0.1782], ["Mo", "4c", 0.4032, 0.25, 0.1784], ["O", "4c", 0.499, 0.25, 0.038], ["Cl", "4c", 0.2522, 0.25, 0.4115], ["Cl", "4c", 0.2787, 0.25, 0.935], ["Cl", "4c", 0.4985, 0.25, 0.472], ["Cl", "8d", 0.1082, 0.5069, 0.6989]]}}, "notes_on_the_results": {"notes": ["The relaxed crystal is itself among the listed phases, one from the Materials Project, and the Materials Project or the COD lists a sample in its space group.", "Occupations of the d shells' natural orbitals, out of 1 for each spin, with U = 2.7 eV on Mo: Mo, majority 0.99, 0.46, 0.42, 0.39 × 2 and minority 0.42, 0.41, 0.32 × 2, 0.16.", "The electrons with a U may settle in several states, and this is the lowest that a search found in this cell.", "The band gap is indirect, from a point near k = (0, 0.29, 0) to Γ. At their nearest, the two edges' k-points lie 0.19 Å⁻¹ apart. The least direct gap lies at Γ. Here k is in the reciprocal axes of the conventional cell.", "The gap in r²SCAN+U+rVV10 may be too narrow, but a U on Mo or W can also open a gap in a crystal that is really a metal."]}, "run_times": {"relaxation_and_ground_state": ["The learned potential PET-MAD, first guess at the structure, which DFT may not use (36 atoms): 12 s on 4 vCPUs (AMD EPYC).", "r²SCAN+U+rVV10 single point, 22 runs (spin-polarised): from 17 s (36 atoms, 12 k-points, light settings) to 2.4 min (72 atoms, 8 k-points, light settings) on 16 vCPUs, summing to 16 min.", "r²SCAN+U+rVV10 single point (36 atoms, 12 k-points, light settings): 22 s on 4 vCPUs (AMD EPYC).", "r²SCAN+U+rVV10 search for the lowest filling of the orbitals, 2 runs (36 atoms, 4 k-points, spin-polarised, light settings): 42 to 90 s each on 4 vCPUs (AMD EPYC).", "r²SCAN+U+rVV10 relaxation (36 atoms, 12 k-points, spin-polarised, 7 steps): 2.2 min on 16 vCPUs (AMD EPYC).", "r²SCAN+U+rVV10 single point with band energies, 2 runs (36 atoms, 48 k-points, spin-polarised): 2.7 min (bands at 48 k-points) and 3.5 min (bands at 11 k-points) on 16 vCPUs.", "Together these used 6.8 vCPU-hours."]}}